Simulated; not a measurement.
{"formula": "Ag4Al3", "space_group": "P-1", "property": "relaxed structure and formation energy", "method": {"name": "r²SCAN", "program": "dft", "known_error": "On alloys and other crystals with few anions or none in our tests, it missed measured formation enthalpies by 0.05 eV per atom and volumes by 1.5% on average. Its competing phases and elements may have used any of our builds. Put on one zero, their energies agreed within 0.13 meV per atom in nine of ten, but about one magnetic run in fifty ended in another state."}, "notes": ["A learned potential took the relaxation's first steps, and DFT finished it. No distortion of lower symmetry was looked for, except any that an order of spins or orbitals brings, so the crystal may be unstable against one.", "The hull is built from a list of measured and predicted phases of these elements, in the same method. Most of those were relaxed by a learned potential and then loosely by DFT, which in a few left the potential's cell as it was.", "In our tests the cohesive energies of 22 transition metals missed by 0.4 eV per atom on average, and a compound carries its elements' errors in proportion.", "The states at the Fermi level are averaged over about 0.1 eV.", "A label such as Ag1 counts that element's sites, in the structure's order.", "The formation energy is relative to fcc Ag and fcc Al."], "values": {"formation_energy_eV_per_atom": -0.02, "energy_above_hull_meV_per_atom": 29, "cohesive_energy_eV_per_atom": 3.2, "band_gap_eV": 0.0, "states_at_fermi_level_per_eV_per_atom": 0.23, "unenhanced_sommerfeld_coefficient_mJ_per_K2_per_mol_of_atoms": 0.54, "density_g_per_cm3": 7.43, "volume_Å3_per_atom": 16.36, "magnetic_order": "none", "dimensions_of_bonding": 3, "is_polar": false, "nearest_neighbours_Å": {"Ag–Al": 2.74}, "neighbours": {"Ag1": "6 Al at 2.78 to 2.92 Å and 6 Ag at 2.79 to 3.01 Å [cuboctahedron]", "Ag2": "6 Al at 2.74 to 2.88 Å and 6 Ag at 2.83 to 3.01 Å [cuboctahedron]", "Al1": "8 Ag at 2.74 to 2.92 Å and 4 Al (2 at 2.87 and 2 at 2.91 Å) [cuboctahedron]", "Al2": "8 Ag at 2.78 to 2.87 Å and 4 Al at 2.84 to 2.94 Å [cuboctahedron]"}, "lowest_mixture_of_other_formulas": [{"formula": "AgAl", "space_group": "Pmmn", "share_of_atoms": 0.714, "formation_energy_eV_per_atom": -0.043, "structure_is_from": "Alexandria"}, {"formula": "Ag3Al", "space_group": "R3", "share_of_atoms": 0.286, "formation_energy_eV_per_atom": -0.064, "structure_is_from": "the Materials Project"}], "energy_above_that_mixture_meV_per_atom": 29}, "structure": {"cell": {"a": 4.836, "b": 4.976, "c": 5.028, "alpha": 102.09, "beta": 99.15, "gamma": 98.98}, "sites": [["Ag", "2i", 0.2792, 0.5574, 0.1505], ["Ag", "2i", 0.4134, 0.8599, 0.7139], ["Al", "1a", 0, 0, 0], ["Al", "2i", 0.1491, 0.2829, 0.5763]], "relaxed_in": "r²SCAN", "before_relaxation": {"source": "a calculated one from the Alexandria database", "space_group": "P-1", "cell": {"a": 4.893, "b": 4.982, "c": 5.123, "alpha": 102.18, "beta": 98.53, "gamma": 99.12}, "sites": [["Ag", "2i", 0.2775, 0.5568, 0.1503], ["Ag", "2i", 0.4096, 0.8599, 0.7134], ["Al", "1a", 0, 0, 0], ["Al", "2i", 0.1519, 0.285, 0.577]]}}, "notes_on_the_results": {"notes": ["Another structure of this formula, one from Alexandria in space group Immm, lies 17 meV per atom below the crystal. That structure has a formation energy of −0.037 eV per atom and 16.3 Å³ per atom, and is listed with 7 atoms in its primitive cell. On its own mesh of k-points, that structure's gap is zero in r²SCAN.", "No lower state came from starting with parallel spins."]}, "run_times": {"relaxation_and_ground_state": ["The learned potential PET-MAD, first guess at the structure, which DFT may not use (7 atoms): 12 s on 4 vCPUs (AMD EPYC).", "r²SCAN single point, 2 runs (7 atoms): 7 s (315 k-points, light settings) and 16 s (96 k-points, spin-polarised) on 4 vCPUs.", "r²SCAN single point, 3 runs (7 atoms): from 6 s (315 k-points, spin-polarised, light settings) to 8 s (840 k-points) on 16 vCPUs (AMD EPYC), summing to 21 s.", "r²SCAN relaxation, 2 runs (7 atoms, 6 steps): 7 s (392 k-points) and 19 s (840 k-points) on 16 vCPUs (AMD EPYC).", "r²SCAN single point with band energies (7 atoms, 420 k-points, bands at 1,074 k-points): 23 s on 16 vCPUs (Intel Xeon).", "Together these used 21 vCPU-minutes."]}}